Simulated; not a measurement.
{"fragment": "MoOCl3", "formula": "MoOCl3", "covered_by": "CH3*, 8 in the cell, or 7.1 a nm²", "face": "Mo(110)", "about": "Part of a network of reactions for the thermal atomic layer deposition of Mo on itself. The slab was cut from the crystal at rev-vdW-DF2's lattice (a = 3.149 Å), and is 6.7 Å thick, with its lowest 50% of atoms held. In rev-vdW-DF2's tests of this slab with Cl, CO and an adatom, a finer k-mesh than the energies' moved an energy of adsorption by up to 0.03 eV (1.5%), a wider cell (where the site was the same) by 0.02 eV (0.8%), and more held layers by 0.02 eV (0.9%), where the percentages are of those energies' mean size. ", "method": "Plane-wave PAW DFT in our DFT code. rev-vdW-DF2 made the structures and vibrations, from starts that learned potentials proposed, and r²SCAN+rVV10, optB88-vdW and RPBE are single points on those structures. optB88-vdW is close kin to rev-vdW-DF2, so their agreement shows little. RPBE has no dispersion, so it binds large fragments too weakly, to the slab and to each other. A star marks what is adsorbed. Energies are electronic, with no zero-point energy unless they say so. PET-MAD ran with D3 dispersion. The slab is Mo64, with its lowest 32 atoms held, in a cell of 1.12 nm² by 27.5 Å, with a dipole correction. Its k-mesh is 2×2 shifted for structures and 3×3 for energies, which are extrapolated from a Gaussian smearing of 0.2 eV. Each energy had a search for lower electronic states. rev-vdW-DF2's also tested for a magnet, and the other methods have spin only where it found one. In a bond or a structure the slab's atoms are marked (s) and the layer's (l), and z is from the slab's highest atom under the layer alone. Atoms count as bonded within 1.22 times the sum of their covalent radii plus 0.1 Å, and hollows of different stacking aren't told apart. Wavenumbers are with the slab held still, so by the reduced mass the stretch of a bond to one of its atoms is too low, by up to about half where that atom is much the lighter. The layer is held still too, so the stretch of a heavy atom's bond to one of its light atoms can be several times too low. The layer's copies are spectators, and whatever the equation names is added to them. Every structure has that same count, which stay whole on the slab but are arranged anew, and its energy is taken against the layer alone, as its own search arranged it, which needn't be the lowest way. What is added can squeeze the spectators into the rest of a small cell, which can cost more than on a wide face at this coverage. Only a metal atom that is added, bare or in a complex, may bond to spectators, and not if one of its ligands is their like. Any other bond to one counts as another species, and so as another step. Whether such a layer would form, or last at a process's temperature, isn't tested here.", "the_layer_alone_in_rev-vdW-DF2": {"copies_by_their_bonds": {"C to 2 Mo; H to 1 Mo": 3, "C to 3 Mo": 3, "C to 2 Mo": 2}}, "known_errors": ["Against 9 binding energies of H, O and small molecules on Ru, Rh and Ir, derived from measurements, the mean absolute error was 0.33 eV (29% of the mean size) in rev-vdW-DF2, 0.49 (43%) in r²SCAN+rVV10, 0.33 (29%) in optB88-vdW and 0.29 (25%) in RPBE. In rev-vdW-DF2, all of them were too strong. RPBE's error is mostly that of NH₃ and two alkanes, which it binds too weakly or not at all. In rev-vdW-DF2, 7 differences between them of over 0.2 eV (0.61 on average) were 25% off, and 100% had the right sign. So rev-vdW-DF2 missed our pass mark (0.2 eV and 25%, with differences under 50% off and 85% right in sign). Trends between faces are barely tested. No measured case had a halogen, a precursor or a large ligand, or was on Mo or a compound.", "In all 26 whole reactions that were checked against tabulated enthalpies (of metal halides, carbonyls and RuO₄), all four methods put the way from the gaseous precursor to the film too far uphill, by a mean 1.6 to 1.9 eV a molecule (47% to 57% of the mean size). Their spread doesn't show this error, and how it's shared among the steps is unknown.", "That check is of clean faces. Among spectators only two values were checked, water's binding among O on Ru and CO's barrier to burning among O on Rh (with 0.44 of a layer, against the measured 0.5), and the mean absolute error was 0.18 eV (20% of the mean size) in rev-vdW-DF2, 0.33 (37%) in r²SCAN+rVV10, 0.18 (21%) in optB88-vdW and 0.27 (30%) in RPBE. These are too few for a pass.", "A lower arrangement may exist. A fragment that is no step's reactant has seldom had such a start.", "Of 161 random states and tops on covered faces, a search twice as long from another seed found one lower by over 0.1 eV for 29 (18%), by 1.12 eV at most, and only a higher one for 25. It found one for 1 of the 2 that had none.", "In 14 random cases with no spin in the narrower cells, VASP's r²SCAN+rVV10 gave the saddles' heights over their two ends within 0.008 eV of this program's on average (1.0% of their mean size), and 0.04 eV at worst."], "search": "The learned potential PET-MAD relaxed 56 starts, and then 48 changes to the lowest. The starts brought the free molecule down onto the layer or into a hole in it, or took its poses from the clean face, so a lower form may lie behind a barrier. Another learned potential relaxed the lowest again. DFT relaxed 7 of the proposed structures. The given state is from one that was taken from the path of a step.", "reaction": "MoOCl3(g) → MoOCl3*", "its_energy_eV": {"covered": {"rev-vdW-DF2": -2.74, "r²SCAN+rVV10": -3.15, "optB88-vdW": -2.67, "RPBE": -0.01, "range": "3.14 eV, 147% of their mean size (0.48 eV without RPBE)", "signs": "too near zero to tell"}, "clean": {"rev-vdW-DF2": -5.36, "r²SCAN+rVV10": -5.81, "optB88-vdW": -5.28, "RPBE": -3.18}}, "rise_from_the_clean_face_eV": {"rev-vdW-DF2": 2.62, "r²SCAN+rVV10": 2.66, "optB88-vdW": 2.61, "RPBE": 3.16, "range": "0.55 eV, 20% of their mean size (0.05 eV without RPBE)", "signs": "agree"}, "entrance": "PET-MAD pressed the molecule through the layer onto the slab and lifted it off in several ways, and DFT relaxed only the highest point of the lowest one or two, with the height of its centre held and springs that keep its bonds from stretching far, which can raise it. A point whose layer then moved by over 0.8 Å is passed over, so the easiest way in may be lower. It lay 3.5 Å from the slab, and at -0.38 eV against the free molecule in rev-vdW-DF2. So no clear barrier over the gas was seen, but the potential may hide one further in.", "in_rev-vdW-DF2": {"bonded": "Mo to 3 Mo; Cl to 1 Mo; Cl to 2 Mo; O to 3 Mo; Mo to a spectator's C", "bonded_on_the_clean_face": "Mo to 4 Mo; Cl to 3 Mo; Cl to 2 Mo (×2); O to 3 Mo", "bonds_to_the_slab_Å": {"Mo1–Mo(s)": [2.52, 2.61, 3.19], "Cl3–Mo(s)": [2.56], "Cl4–Mo(s)": [2.58, 2.67], "O5–Mo(s)": [2.06, 2.08, 2.16]}, "own_bonds_Å": {"Mo1–Cl2": 2.38, "Mo1–Cl3": 2.41, "Mo1–Cl4": 2.55, "Mo1–O5": 2.15}, "bader_charge_e": -1.58, "bader_charges_e": {"Mo1": 1.25, "Cl2": -0.57, "Cl3": -0.58, "Cl4": -0.57, "O5": -1.11}, "work_function_eV": {"the_layer_alone": 3.7, "with_it": 4.7}, "wavenumbers_cm-1": "64 101 111 133 162 171 171 208 231 271 292 321 392 414 496", "to_the_nearest_spectators_Å": ["Mo1–C(l) 2.13", "Cl3–H(l) 2.50", "Cl3–H(l) 2.74"], "structure_Å": "Mo1 0.00 0.00 2.05; Cl2 0.02 -1.39 3.98; Cl3 0.22 2.35 2.54; Cl4 2.54 0.20 2.13; O5 0.73 -1.78 1.09; Mo(s) -1.61 -0.06 0.00; Mo(s) 1.21 -0.09 -0.16; Mo(s) 0.26 2.40 -0.03; Mo(s) 3.95 -0.05 -0.01; Mo(s) -0.71 -2.74 -0.05; Mo(s) 2.12 -2.74 -0.11; C(l) -2.09 0.20 2.38; H(l) -1.35 4.25 2.10; H(l) 2.81 3.04 1.98"}, "doubts": ["Some of these results are doubtful; see the notes after them."], "notes_on_the_results": {"doubts": ["In rev-vdW-DF2 1 of 5 starts of MoOCl3* on the clean face didn't stay as they were. The lowest of those became MoOCl2* + Cl*, 0.23 eV below the given state, which may be short-lived.", "On PET-MAD 60 of 64 starts of MoOCl3* on the clean face broke up, so it may split as it lands. Its state is only the lowest that stayed whole."]}, "run_times": ["a search for a fragment's layers with the learned potential PET-MAD (128 atoms): 2,259 s on 16 vCPUs (AMD EPYC).", "anneals by molecular dynamics, and relaxations with a learned potential, and not DFT (96 atoms): 105 s on one shared H100.", "relaxations with a learned potential, and not DFT, 2 runs (96 to 101 atoms): 1 to 5 s each on one shared H100.", "rev-vdW-DF2 relaxation of a slab in our DFT code, 12 runs (96 to 101 atoms): 73 to 903 s each on 16 vCPUs (AMD EPYC, Intel Xeon).", "rev-vdW-DF2 single point on a slab in our DFT code, with a search for lower electronic states, 4 runs (96 to 101 atoms): 129 to 428 s each on 16 vCPUs (AMD EPYC, Intel Xeon).", "a search for a fragment's poses with the learned potential PET-MAD (69 atoms): 358 s on 16 vCPUs (AMD EPYC).", "a search for a fragment's poses among spectators with the learned potential PET-MAD (101 atoms): 1,293 s on 16 vCPUs (Intel Xeon).", "r²SCAN+rVV10 single point on a slab in our DFT code, with a search for lower electronic states, 2 runs (96 to 101 atoms): 362 to 444 s each on 16 vCPUs (Intel Xeon).", "optB88-vdW single point on a slab in our DFT code, with a search for lower electronic states, 2 runs (96 to 101 atoms): 65 to 118 s each on 16 vCPUs (AMD EPYC, Intel Xeon).", "RPBE single point on a slab in our DFT code, with a search for lower electronic states, 2 runs (96 to 101 atoms): 110 to 137 s each on 16 vCPUs (Intel Xeon).", "rev-vdW-DF2 force constants of an adsorbate by finite differences in our DFT code (101 atoms): 497 s on 16 vCPUs (AMD EPYC).", "rev-vdW-DF2 relaxation with a molecule's height held in our DFT code, with the learned potential PET-MAD choosing the steps, 2 runs (101 atoms): 346 to 436 s each on 16 vCPUs (AMD EPYC, Intel Xeon).", "rev-vdW-DF2 single point on a slab in our DFT code, with a search for lower electronic states (101 atoms): 345 s on 32 vCPUs (AMD EPYC).", "r²SCAN+rVV10 single point on a slab in our DFT code, with a search for lower electronic states (101 atoms): 1,071 s on 32 vCPUs (Intel Xeon).", "optB88-vdW single point on a slab in our DFT code, with a search for lower electronic states (101 atoms): 225 s on 32 vCPUs (AMD EPYC).", "RPBE single point on a slab in our DFT code, with a search for lower electronic states (101 atoms): 174 s on 32 vCPUs (AMD EPYC)."]}